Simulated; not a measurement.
{"formula": "C18H18CoN4O6", "space_group": "P-1", "property": "effective masses", "method": {"name": "r²SCAN+rVV10 without spin–orbit coupling or phonons, as the bare bands' conductivity masses, averaged over each edge's carriers at 300 K", "program": "The DFT code and BoltzTraP2 26.3.1", "known_error": "We have no test on magnets or on bands as narrow as its electrons' and holes', whose masses depend strongly on the functional, and whose real carriers often hop as small polarons."}, "notes": ["A carrier's mass is the harmonic mean over directions.", "The distance to the next band is the least at one k-point, among the states within 0.1 eV of the edge.", "A density-of-states mass is that of one band with both spins which would hold as many carriers.", "The moments are held in their order, which a real crystal may have lost at 300 K. Another order, even of nearly the same energy, can halve or double a heavy mass.", "Values are capped at 50 mₑ. A heavier mass is only rough, and the interpolation's noise can make it far too light.", "Coordinates of k are in the reciprocal axes of the conventional cell.", "The remaining notes are on the crystal's structure and ground state.", "Without a U, the gap in r²SCAN+rVV10 of a compound with moments on an open d shell can be several times too narrow.", "r²SCAN+rVV10 can choose the wrong magnetic order, or give one to a crystal that really has none."], "caution": "Some of these results are doubtful; see the notes after them.", "structure": {"cell": {"a": 6.924, "b": 8.491, "c": 8.762, "alpha": 100.28, "beta": 114.08, "gamma": 102.63}, "sites": [["N", "2i", 0.1316, 0.9855, 0.2565], ["N", "2i", 0.2677, 0.0646, 0.5462], ["H", "2i", 0.073, 0.6468, 0.0837], ["H", "2i", 0.1727, 0.4465, 0.2542], ["H", "2i", 0.1775, 0.2336, 0.3963], ["H", "2i", 0.2839, 0.9818, 0.9103], ["H", "2i", 0.3189, 0.1364, 0.6712], ["H", "2i", 0.3195, 0.8428, 1.0048], ["H", "2i", 0.3297, 0.5375, 0.5772], ["H", "2i", 0.3889, 0.8287, 0.7381], ["H", "2i", 0.405, 0.5452, 0.1263], ["Co", "1a", 0, 0, 0], ["C", "2i", 0.1399, 0.6853, 0.2249], ["C", "2i", 0.1712, 0.8492, 0.3156], ["C", "2i", 0.1908, 0.1096, 0.3979], ["C", "2i", 0.1959, 0.5747, 0.3218], ["C", "2i", 0.2579, 0.8981, 0.4992], ["C", "2i", 0.2842, 0.6261, 0.5049], ["C", "2i", 0.3176, 0.7888, 0.597], ["C", "2i", 0.3515, 0.2809, 1.0027], ["C", "2i", 0.4417, 0.4658, 0.0373], ["O", "2i", 0.2035, 0.8824, 0.9305], ["O", "2i", 0.233, 0.2349, 0.0743], ["O", "2i", 0.3966, 0.1801, 0.9057]], "relaxed_in": "r²SCAN+rVV10", "starting_structure": "a measured one from the Crystallography Open Database"}, "values": {"electron_mass_mₑ": 4.4, "electron_masses_by_direction_mₑ": {"along [110]": 1.9, "at 13° from [1−10]": 9.9, "at 6° from the normal to the ab plane": 19}, "electron_density_of_states_mass_mₑ": 3.2, "effective_density_of_conduction_states_at_300_K_per_cm3": 1.4e+20, "conduction_bottom_at": "zone-boundary point k = (0.5, −0.5, 0)", "distance_to_the_next_conduction_band_of_its_spin_eV": 0.42, "distance_to_the_conduction_bottom_of_the_other_spin_eV": 0.15, "hole_mass_mₑ": "over 50", "hole_masses_by_direction_mₑ": {"along [101]": 23, "at 14° from [110]": "over 50", "at 16° from [011]": "over 50"}, "hole_density_of_states_mass_mₑ": 12, "effective_density_of_valence_states_at_300_K_per_cm3": 1.1e+21, "valence_top_at": "zone-boundary point k = (0, 0.5, −0.5)", "distance_to_the_next_valence_band_of_its_spin_eV": 0.1, "distance_to_the_valence_top_of_the_other_spin_eV": 0.34}, "ground_state": {"method": "r²SCAN+rVV10", "program": "dft", "energy_above_hull_meV_per_atom": 161, "magnetic_order": "ferromagnetic", "kind_of_order_is_decided_in_this_method": false}, "notes_on_the_results": {"notes": ["The valence band comes within 0.02 eV of its top at the zone-boundary point k = (0.5, −0.5, 0) too.", "Holes, whose edge lies at the zone-boundary point k = (0, 0.5, −0.5): 22.6 mₑ along [101], 130 at 14° from [110] and 570 at 16° from [011], with a harmonic mean of 56. Their band comes within 0.02 eV of that edge at the zone-boundary point k = (0.5, −0.5, 0), where the gap counts as direct. Their density-of-states mass, that of one band with both spins which would hold as many carriers as all their valleys do, is 12.5 mₑ. At the edge's own wavevector, the next band of its spin lies 0.15 eV lower. Among the states within 0.1 eV of the edge, that vertical distance falls to about 0.10 eV. The other spin's edge lies about 0.34 eV lower.", "The gap of these bands, 1.35 eV, is well under HSE06's, 3.17, but HSE06 can overstate the gaps of such compounds, so either may be the nearer.", "The remaining notes are on the crystal's structure and ground state.", "The magnetic order is undecided, since the lowest states are too close to rank with confidence."]}, "run_times": {"this_property": ["r²SCAN+rVV10 single point with band energies, 4 runs (47 atoms, 96 k-points, spin-polarised): from 73 s (bands at 61 k-points) to 2.2 min (bands at 320 k-points) on 16 vCPUs (AMD EPYC), summing to 6.9 min.", "BoltzTraP2, band interpolation and Boltzmann transport (47 atoms, 6 bands, 328 irreducible k-points): 5 s on 4 vCPUs (AMD EPYC).", "Together these used 1.9 vCPU-hours."]}}